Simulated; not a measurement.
{"formula": "Zn8TeSe7", "space_group": "F-43m", "property": "point defect", "of": {"defect": "Te on Se's site", "site": ["Se", "4b", 0.5, 0.5, 0.5]}, "method": {"name": "HSE06 supercell at one k-point, with the atoms relaxed from where r²SCAN left them after a search in PBEsol, and corrected for its size, with r²SCAN's changes of energy in a larger supercell of 128 atoms", "program": "VASP 6.6.1, with our DFT code for the band gap and the permittivities, and pydefect 0.10.1 for the correction", "known_error": "This sort of defect wasn't checked systematically, but donors' levels deeper than 0.1 eV were 0.3 eV from measured ones on average, and anion vacancies' 0.5 eV; those tests had no larger supercell and no relaxation in the hybrid."}, "notes": ["An electron that might trap itself beside it wasn't sought. Only the nearest neighbours are listed, so longer bonds may be left out. An element's sites are numbered in the order in which the structure lists them.", "The remaining notes are on the crystal's structure and ground state.", "The gap in r²SCAN is typically 20 to 30% too narrow, by our tests.", "With spin–orbit coupling a gap in r²SCAN is usually too narrow, so it needn't be nearer the real one than the gap without."], "values": {"host_band_gap_eV": 2.07, "stable_charges": [0], "transition_levels": []}, "structure": {"cell": {"a": 11.449}, "sites": [["Zn", "16e", 0.1299, 0.1299, 0.1299], ["Zn", "16e", 0.6247, 0.6247, 0.6247], ["Te", "4a", 0, 0, 0], ["Se", "4b", 0.5, 0.5, 0.5], ["Se", "24g", 0.5005, 0.25, 0.25]], "relaxed_in": "r²SCAN", "starting_structure": "an ordered model of a disordered alloy, made by putting other elements into a structure from the Materials Project or the Crystallography Open Database and relaxing it with the learned potential PET-OMat"}, "ground_state": {"method": "r²SCAN", "program": "our DFT code", "energy_above_hull_meV_per_atom": 13, "magnetic_order": "none"}, "notes_on_the_results": {"notes": ["Charges from +2 to −2 were calculated, in a supercell of 64 atoms whose images lie 11.4 Å apart. There, at one mean-value k-point, away from Γ, VASP relaxed 29 defect structures with PBEsol, and then, with r²SCAN, the best at each charge that the defect held. A relaxation stops, often at its first step in the second functional, once it is predicted to gain under 4 meV more in the first or 8 meV in the second, and that gain is counted. One that runs out of steps may have up to 50 meV left. The size correction (after Kumagai and Oba) uses a static permittivity of 9.7. Each of two sites of Se had its own search through the charges. The numbers here are for the site Se1, on which the defect costs least in r²SCAN, to within 0.1 eV, in mid-gap.", "VASP then relaxed the perfect cell and one of the defect's structures in HSE06, on the same lattice. The perfect cell's atoms moved by up to 0.02 Å, which gained 0.01 eV, and the defect's structures were given the same moves beforehand. The valence-band top is the perfect cell's highest level, moved by r²SCAN's step from its k-point to the true top. The gap of 2.07 eV is HSE06's by our DFT code on r²SCAN's structure, less the 0.05 eV by which relaxing narrowed it at the cell's k-point. These values leave out spin–orbit coupling, which narrows the ground state's gap by 0.16 eV.", "With r²SCAN, VASP also relaxed the states that are stable or nearly so in a larger supercell, of 128 atoms whose images lie 16.2 Å apart, and corrected them likewise. That changed their energies by 0.00 eV at 0. HSE06 wasn't run in that cell, and its energies at those charges are given the same changes.", "The defect is neutral at every Fermi level, with no level found in the gap. No positive state was found to be stable in the gap. No negative state was found to be stable in the gap.", "Counting from the valence-band top, the study from r²SCAN's energies, in HSE06's gap of 2.12 eV on r²SCAN's structure, has no level in the gap.", "At a charge of 0, it has 4 Zn at 2.62 Å, where Se had 4 Zn at 2.47 Å.", "The defect's own relaxation in HSE06 gained 0.01 eV at 0.", "The levels on the other site are only for information, and are from r²SCAN's energies in the first supercell, counted from HSE06's valence-band top. On Se2 it costs 0.05 eV more in mid-gap, and has no level in the gap."]}, "run_times": {"this_property": ["Our DFT code, r²SCAN single point (16 atoms, 3×3×3 k-mesh): 9 s on 4 vCPUs (Intel Xeon 6975P-C).", "Our DFT code, HSE06 single point with band energies (16 atoms, 3×3×3 k-mesh, bands at 1 k-point): 46 s on 16 vCPUs (AMD EPYC).", "Our DFT code, r²SCAN single point with band energies (16 atoms, 4×4×4 k-mesh, bands at 4 k-points): 11 s on 4 vCPUs (AMD EPYC).", "Our DFT code, r²SCAN DFPT Γ-point phonons, permittivity and Born charges with their ground state (16 atoms, 4×4×4 k-mesh, 4×4×4 k-mesh for the density and further k-points of its own for the field's response): 81 s on 16 vCPUs (AMD EPYC).", "pydefect, finite-size charge corrections, 27 runs: 2 to 3 s each on 4 vCPUs, summing to 62 s.", "Its runs, timed or not, include those on the perfect crystal, and the semilocal search for the defect's structures."]}}